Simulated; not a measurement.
{"formula": "Nb6Ni16Si7", "space_group": "Fm-3m", "property": "orbital make-up of the electronic states", "method": {"name": "r²SCAN, with Löwdin's projections of the states", "program": "our DFT code", "known_error": "In our tests on 61 crystals, our DFT code and VASP agreed within 0.05 eV on a centre and 1 point on a share nine times in ten, but another choice of orbitals often changes a share by 10 to 60% of itself, and typically moves a centre by 0.1 eV, or by 0.3 for an early metal's d and 0.7 for a metal's p."}, "notes": ["Our DFT code projects the states on free atoms' orbitals, made orthogonal by Löwdin's method, and our own script averages over energy, so counts and shares are approximate.", "A shell's centre is the mean energy of the middle 80% of its filled states, over all its element's atoms, and its marks are the means around their 10% and 90% points. Its count includes its share of the bonds, so a formally empty shell has one too.", "Energies are from the Fermi level, and states are counted down to −12 eV, or −17 for Nb 4d and Si 3p. A shell may have gaps between its marks, so its centre is a mean and needn't be a level. Weight in a distant band can pull a mark far out, and the centre too.", "Densities of states are of both spins, and are converged to about 5%, except beside narrow peaks and in dips. Those at the Fermi level are averaged over about 0.1 eV, so beside a steep edge they take in its tail.", "The rest of the states lies in shells that aren't named, such as most elements' outer s, or in no orbital, as between the atoms. Most metals' empty p shells aren't projected on, so their neighbours' counts and shares take in part of that weight."], "structure": {"cell": {"a": 11.171}, "sites": [["Nb", "24e", 0.2953, 0, 0], ["Ni", "32f", 0.1167, 0.1167, 0.1167], ["Ni", "32f", 0.3317, 0.3317, 0.3317], ["Si", "4a", 0, 0, 0], ["Si", "24d", 0, 0.25, 0.25]], "relaxed_in": "r²SCAN", "starting_structure": "a calculated one from the Materials Project"}, "values": {"filled_shells": {"Nb 4d": {"electrons_per_atom": 4.3, "centre_eV": -2.88, "lower_mark_eV": -6.3, "upper_mark_eV": -0.5}, "Ni 3d": {"electrons_per_atom": 8.9, "centre_eV": -2.56, "lower_mark_eV": -4.5, "upper_mark_eV": -1.0}, "Si 3p": {"electrons_per_atom": 3.2, "centre_eV": -4.74, "lower_mark_eV": -6.9, "upper_mark_eV": -1.4}}, "states_at_the_fermi_level_per_eV_per_atom": 0.63, "mean_states_per_eV_per_atom_in_ranges_from_the_fermi_level": {"−1.5 to 0 eV": 0.87, "−0.3 to 0 eV": 0.54, "0 to 0.3 eV": 0.66, "0 to 1.5 eV": 0.62}, "shares_at_the_fermi_level_percent": {"Ni 3d": 54, "Nb 4d": 32, "Si 3p": 7, "the rest": 6}, "states_at_the_fermi_level_per_eV_per_atom_of_its_element": {"Nb 4d": 0.98, "Ni 3d": 0.62, "Si 3p": 0.19}}, "ground_state": {"method": "r²SCAN", "program": "our DFT code", "energy_above_hull_meV_per_atom": 0, "magnetic_order": "none"}, "notes_on_the_results": {"notes": ["Within 1.5 eV of the Fermi level the density of states, per eV and atom and averaged over about 0.1 eV, is highest (1.48) at −1.25 eV. Within 1.5 eV of the Fermi level it is lowest (0.45) at +1.10 eV."]}, "run_times": {"this_property": ["Our DFT code, r²SCAN single point with density of states (29 atoms, 6×6×6 k-mesh, 10×10×10 k-mesh for the density of states): 43 s on 16 vCPUs (AMD EPYC)."]}}